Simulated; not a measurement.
{"formula": "Ti3Ni2Pd2P4", "space_group": "Pm", "property": "electric field gradients and quadrupole couplings", "method": {"name": "r²SCAN", "program": "our DFT code", "known_error": "In our tests on 74 crystals, 83 quadrupole couplings of various elements lay typically 10% from the measured ones, and within 25% four times in five, though small ones can be far off."}, "notes": ["The gradients are for atoms at rest. Vzz is the tensor's principal value of largest size. A coupling is the size of eQVzz/h, for the isotope's tabulated quadrupole moment Q (Stone, IAEA, INDC(NDS)-0833, 2021). A site's number counts its element's sites in the structure's order."], "caution": "Some of these results are doubtful; see the notes after them.", "structure": {"cell": {"a": 6.185, "b": 3.621, "c": 6.987, "beta": 90.23}, "sites": [["Ti", "1a", 0, 0, 0], ["Ti", "1a", 0.5001, 0, 0.1471], ["Ti", "1b", 0.0606, 0.5, 0.6273], ["Ni", "1a", 0.8974, 0, 0.3712], ["Ni", "1b", 0.156, 0.5, 0.2565], ["Pd", "1a", 0.3874, 0, 0.7401], ["Pd", "1b", 0.6852, 0.5, 0.8777], ["P", "1a", 0.2696, 0, 0.4215], ["P", "1a", 0.7893, 0, 0.6749], ["P", "1b", 0.2793, 0.5, 0.9545], ["P", "1b", 0.7844, 0.5, 0.2131]], "relaxed_in": "r²SCAN", "starting_structure": "a calculated one from the Open Quantum Materials Database"}, "values": {"sites": {"Ti1": {"Vzz_1e21_V_per_m2": -1.31, "asymmetry": 0.44, "Vzz_axis": "along c", "isotope": "49Ti", "quadrupole_coupling_size_MHz": 7.8, "highest_NQR_line_MHz": 1.64}, "Ti2": {"Vzz_1e21_V_per_m2": -2.59, "asymmetry": 0.04, "Vzz_axis": "towards a neighbouring P", "isotope": "49Ti", "quadrupole_coupling_size_MHz": 15.5, "highest_NQR_line_MHz": 3.32}, "Ti3": {"Vzz_1e21_V_per_m2": 2.78, "asymmetry": 0.53, "Vzz_axis": "at 58° to its shortest bond (to P)", "isotope": "49Ti", "quadrupole_coupling_size_MHz": 16.6, "highest_NQR_line_MHz": 3.45}, "Ni1": {"Vzz_1e21_V_per_m2": -1.78, "asymmetry": 0.42, "isotope": "61Ni", "quadrupole_coupling_size_MHz": 6.97, "highest_NQR_line_MHz": 3.59}, "Ni2": {"Vzz_1e21_V_per_m2": 2.72, "asymmetry": 0.24, "isotope": "61Ni", "quadrupole_coupling_size_MHz": 10.7, "highest_NQR_line_MHz": 5.38}, "Pd1": {"Vzz_1e21_V_per_m2": null}, "Pd2": {"Vzz_1e21_V_per_m2": null}, "P1": {"Vzz_1e21_V_per_m2": -4.79, "asymmetry": 0.57}, "P2": {"Vzz_1e21_V_per_m2": 1.29, "asymmetry": 0.31}, "P3": {"Vzz_1e21_V_per_m2": 2.21, "asymmetry": 0.14}, "P4": {"Vzz_1e21_V_per_m2": 3.74, "asymmetry": 0.16}}}, "ground_state": {"method": "r²SCAN", "program": "our DFT code", "energy_above_hull_meV_per_atom": 26, "magnetic_order": "none"}, "notes_on_the_results": {"notes": ["In 10²¹ V/m², Vzz comes out as −5.04 (asymmetry 0.55) at Pd1 and +1.49 (asymmetry 0.80) at Pd2. That isn't given as a value, since it's what is left of large parts that cancel, on which our codes have disagreed.", "The gradient at Ni1 and Ni2 is less sure than the known error says. In our repeats of gradients over 0.3 × 10²¹ V/m² that passed our other checks, our DFT code's and VASP's sizes differed by over a quarter at 17 of 48 sites of Ni and 12 of 44 of Ir, against 4% of all others.", "At Ni1, Ni2, P1, P2, P3 and P4, a coarser mesh of k-points may change the gradient by up to a quarter, or by 0.04 × 10²¹ V/m² where it is small.", "Where the asymmetry is near 1, Vzz's sign and axis say little."]}, "run_times": {"this_property": ["Our DFT code, r²SCAN single point with electric field gradients, 2 runs (11 atoms): 20 s (560 k-points) and 35 s (1,170 k-points) on 16 vCPUs (AMD EPYC)."]}}